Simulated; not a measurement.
{"formula": "La2Bi7O14", "space_group": "P1", "property": "refractive index and optical absorption", "method": {"name": "r²SCAN by independent particles, moved to HSE06's gap, without excitons, local fields, phonons or spin–orbit coupling", "program": "dft", "known_error": "We have no test on magnets, and in our tests on 54 other crystals with direct gaps over 1.2 eV, it missed the refractive index measured below the gap by 3% on average."}, "notes": ["Spin–orbit coupling, which is left out, may change the gap and this spectrum.", "The onsets share the error of HSE06's gap. We have no test on such magnets, and in our tests on 44 magnetic insulators of 3d metals HSE06 missed the measured gap by 0.7 eV on average.", "The remaining notes are on the crystal's structure and ground state.", "The ground state's band edges weren't searched for again with spin–orbit coupling, so its gap with that may be too wide. The ground state's two gaps alone don't show whether spin–orbit coupling has inverted the bands.", "r²SCAN can choose the wrong magnetic order, or give one to a crystal that really has none."], "caution": "Some of these results are doubtful; see the notes after them.", "structure": {"cell": {"a": 6.978, "b": 7.12, "c": 10.106, "alpha": 71.83, "beta": 73.36, "gamma": 61.5}, "sites": [["La", "1a", 0, 0, 0], ["La", "1a", 0.3181, 0.3426, 0.0216], ["Bi", "1a", 0.1513, 0.7918, 0.6845], ["Bi", "1a", 0.3056, 0.5228, 0.3387], ["Bi", "1a", 0.4374, 0.0826, 0.7006], ["Bi", "1a", 0.5931, 0.8705, 0.352], ["Bi", "1a", 0.6351, 0.7023, 0.0405], ["Bi", "1a", 0.7269, 0.3727, 0.6939], ["Bi", "1a", 0.9346, 0.2378, 0.3361], ["O", "1a", 0.0131, 0.2118, 0.1278], ["O", "1a", 0.076, 0.694, 0.9095], ["O", "1a", 0.0911, 0.1083, 0.7369], ["O", "1a", 0.1031, 0.4396, 0.2558], ["O", "1a", 0.2622, 0.9426, 0.3945], ["O", "1a", 0.3323, 0.6574, 0.1166], ["O", "1a", 0.3818, 0.4074, 0.7266], ["O", "1a", 0.3832, 0.0126, 0.9217], ["O", "1a", 0.5456, 0.1983, 0.3532], ["O", "1a", 0.4939, 0.7645, 0.6762], ["O", "1a", 0.6282, 0.9641, 0.1232], ["O", "1a", 0.6269, 0.5683, 0.275], ["O", "1a", 0.6836, 0.3322, 0.9094], ["O", "1a", 0.7664, 0.0394, 0.6925]], "relaxed_in": "r²SCAN", "starting_structure": "a calculated one from the Alexandria database"}, "values": {"refractive_index_at_long_wavelengths": 2.35, "electronic_permittivity": 5.53, "refractive_index_at_589_nm": 2.17, "refractive_index_at_589_nm_by_polarisation": {"nearly perpendicular to the bc plane": 1.96, "at 50° from c": 2.21, "at 33° from b": 2.34}, "birefringence_at_long_wavelengths": 0.291, "birefringence_at_589_nm": 0.378, "abbe_number": null, "onset_of_direct_absorption_at_1_per_μm_eV": 1.26, "onset_above_band_gap_eV": 0.13, "onset_of_direct_absorption_at_10_per_μm_eV": 1.28, "direct_absorption_at_589_nm_per_μm": 4.9, "efficiency_of_an_ideal_solar_cell_0.5_μm_thick_by_direct_absorption_percent": 27.8}, "ground_state": {"method": "r²SCAN", "program": "dft", "energy_above_hull_meV_per_atom": 66, "magnetic_order": "antiferromagnetic"}, "notes_on_the_results": {"notes": ["Every transition is moved up by 0.66 eV, which makes the least direct gap 1.26 eV, as in HSE06. The band gap in HSE06 is 1.13 eV, and without phonons nothing is absorbed between the two.", "The transition across r²SCAN's least direct gap is weak: its Kane energy 2|p|²/m is 0.05 eV, as a mean over polarisations. No transition at that point up to 3.0 eV higher has a mean Kane energy of 1 eV. But absorption is strong just above that gap, so the transition across the least direct gap doesn't describe the edge.", "Some polarisation reaches 1 per μm at 1.26 eV, and at 1.77 eV all of them do, a spread of 0.51 eV. The first polarisation lies at 30° from b and the last at 34° from c, 78° apart.", "Up to 8 eV, the mean ε₂, smoothed, has peaks of 0.81 at 2.8 eV and 6.3 at 7.2 eV.", "Light of 589 nm lies above the direct gap, so the index there is the real part of a complex one, which we haven't tested and which can change fast with the wavelength. The mean index rises by 0.0347 from 656 to 486 nm, for an Abbe number of 33.7, which doesn't count, since the crystal absorbs at or near those wavelengths.", "Sunlight (AM1.5G) offers 43.2 mA/cm² above the band gap of 1.13 eV, of which a film 500 nm thick on a mirror, with no reflection at its front, absorbs 36.0 by direct transitions. With only the radiative loss of a perfect absorber with that gap, a film's efficiency would be 27.8%. That is as uncertain as the absorption near the edge.", "The shift exceeds the gap that it corrects, so the strength of the absorption near the edge is uncertain. Where that absorption is strong, the index is uncertain too, even at long wavelengths. In a magnet one shift for all transitions is crude, and those within an ion's own shell, which colour many such crystals, are missing. Local fields would lower the index and the absorption most for light polarised perpendicular to its layers. In our tests on four layered semiconductors, that index less the one within the layers was 0.2 to 0.6 too high, so a large birefringence may be half the real one, and a small one many times too small or of the wrong sign. With Bi, spin–orbit coupling could lower the edge by as much as 1.2 eV. If p, d or f levels of Bi form a band edge, spin–orbit coupling mixes them, which can brighten a weak or forbidden transition, though not one that parity forbids, and can shrink the spread between polarisations. r²SCAN misplaces the f levels of La, so the transitions from or to them are unreliable.", "The remaining notes are on the crystal's structure and ground state.", "The crystal's relaxation moved far from the starting structure.", "Learned potentials relaxed some other structures of this formula and put them higher, and DFT didn't calculate them, so one may still be lower.", "In r²SCAN, a gap as narrow as this crystal's is often half the real one, or less."]}, "run_times": {"this_property": ["HSE06 single point with band energies (46 atoms, 12 k-points, bands at 3 k-points, spin-polarised): 32 min on 32 vCPUs (AMD EPYC).", "r²SCAN single point with independent-particle optics, 2 runs (46 atoms, 54 k-points, spin-polarised): 3.4 min (1 k-point for the optics, 110 empty bands) and 2.4 h (211 empty bands) on 16 vCPUs (AMD EPYC).", "Together these used 55 vCPU-hours."]}}